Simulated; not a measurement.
{"material": "Pm-3n Cr₃Si(110) on Fd-3m YPt₂(110)", "family": "joints between two conductors", "design": {"substrate": "YPt2", "film": "Cr3Si", "fit": 1}, "method": "One abrupt interface between two stoichiometric slabs in vacuum, at 0 K, with the film strained to the substrate. Indices are on the axes of each space group's standard setting. Each crystal was relaxed beforehand in r²SCAN+rVV10 in VASP. The learned potential PET-MAD ranked its faces and endings, and with D3 chose the arrangement, and but for magnetic metals and some other magnets set the film's thinning and inner displacements and each slab's far face, which DFT holds as they are. r²SCAN+rVV10 in our DFT code (PAW, 480 eV, dipole correction) relaxed up to 6 Å on each side of the interface, and the same atoms of each slab alone, for up to three pairs of endings. The values are those of the pair with the highest work of separation less the cost of its two cuts, which is the potential's less what the bare slabs gain in DFT.", "check_against_measurements": {"summary": "The works were compared with published values for 30 pairs. The 6 pairs of solid elements, whose values rest on estimated surface energies, were 0.27 J/m² off (root mean square), but the 24 of a metal on a carbide, nitride or boride, mostly measured as liquid drops and then raised by 28% (the median by which the solid metals' calculated surface energies exceed their liquids' measured surface tensions), were 1.3 J/m² too high on average, and their differences hardly beat predicting none (1.15 against 1.26 J/m²). The work functions of 41 faces, nearly all of elements, were 0.31 eV off, and 0.11 eV too low on average. Works between other compounds, and the distance, are unchecked. About a fifth of the library was added after this comparison: most of its magnets, ordered alloys and semimetals, every crystal of over 24 atoms, and those with Pr, Nd or a noble gas.", "properties": {"work of separation": {"bar": "missed, with an error in a change of 1.18 J/m², against a bar of 0.45 and 1.44 for predicting no change", "least_change_taken_as_resolved": "1.45 J/m²"}, "contact potential": {"bar": "missed, with an error in a change of 0.41 eV, against a bar of 0.30 and 0.82 for predicting no change", "least_change_taken_as_resolved": "0.45 eV"}}}, "warnings": ["Nothing tests how far the two crystals would react in time, or whether this interface could be grown. Other faces, endings or oxygen contents can give very different values."], "caution": "Some of these results are doubtful; see the notes after them.", "substrate": {"formula": "YPt2", "space_group": "Fd-3m", "lattice_lengths_A": [7.633, 7.633, 7.633], "face": "(110)", "cells_in_the_ending": 1, "outer_planes_before_relaxing": "Pt₂, Y₂Pt₂ at 1.3 Å, Pt₂ at 2.7 Å", "on_the_relaxed_bare_face": "each element's outermost atom lies at a depth of 0.0 Å for Pt and 1.0 Å for Y", "bare_work_function_eV": 4.42}, "film": {"formula": "Cr3Si", "space_group": "Pm-3n", "lattice_lengths_A": [4.466, 4.466, 4.466], "face": "(110)", "cells_in_the_ending": 1, "outer_planes_before_relaxing": "Cr₂, Cr₂ at 0.8 Å, Cr₂ at 1.6 Å, Si₂ at 2.4 Å", "on_the_relaxed_bare_face": "each element's outermost atom lies at a depth of 0.0 Å for Cr and 2.3 Å for Si", "note": "The lattice lengths are the unstrained crystal's, and the bare levels the strained film's.", "bare_work_function_eV": 4.26}, "fit": "3 cells of Cr₃Si(110) on 2 of YPt₂(110), with [1-11] along [001], in 82.4 Å² and 156 atoms; the film is strained by −1.3% and −1.3% in the plane and +0.8% along its normal", "values": {"work_of_separation_J_per_m2": 4.29, "shortest_distance_across_A": 2.42, "contact_potential_eV": -0.16}, "standard_errors": {}, "definitions": {"work_of_separation_J_per_m2": "The energy to part the interface into two relaxed slabs, with the film still strained.", "shortest_distance_across_A": "The shortest distance between an atom of the substrate and one of the film.", "contact_potential_eV": "The film's work function less the substrate's, on the bare faces that join."}, "search": ["the learned potential PET-MAD, with D3's dispersion, relaxed 80 placings of 9 pairs of endings, and has a work of separation of 4.48 J/m² for this one", "YPt₂ ends, before relaxing and in one cell of its face, in Pt₂, Y₂Pt₂ at 1.3 Å, Pt₂ at 2.7 Å", "Cr₃Si ends, before relaxing and in one cell of its face, in Cr₂, Cr₂ at 0.8 Å, Cr₂ at 1.6 Å, Si₂ at 2.4 Å"], "other_endings": ["in the same DFT with Cr₃Si ending in Si, Cr₂ at 0.8 Å, Cr₂ at 1.6 Å, Cr₂ at 2.4 Å (the cut goes through a plane of Si₂, and leaves it partly filled, with Si), which ranks 0.69 J/m² behind: contact potential +0.35 eV and work of separation 3.55 J/m², with a bare work function of 4.77 eV for Cr₃Si and Si–Pt nearest across (its joined cell's furthest atom, of Pt, moved 1.13 Å)", "in the same DFT with YPt₂ ending in Pt, Y₂Pt₂ at 1.3 Å, Pt₂ at 2.7 Å (the cut goes through a plane of Pt₂, and leaves it partly filled, with Pt), which ranks 0.72 J/m² behind: contact potential +0.15 eV and work of separation 3.49 J/m², with a bare work function of 4.11 eV for YPt₂ and Cr–Pt nearest across (its joined cell's furthest atom, of Pt, moved 0.99 Å)"], "bonding": "shortest distance across 2.42 Å (Cr–Pt, the film's atom first); contacts within 1.17 times their covalent radii and 0.7 Å of both atoms' shortest: Cr–Pt 36.4 per nm² at 2.42–3.21 Å, Cr–Y 6.1 per nm² at 2.88–3.29 Å", "structure": {"cell_A": [[0.0, 7.633, 0.0], [-10.794, 0.0, 0.0], [0.0, 0.0, 38.4]], "symbols": "Y Y Pt Pt Pt Pt Y Y Pt Pt Pt Pt Y Y Pt Pt Pt Pt Y Y Pt Pt Pt Pt Y Y Pt Pt Pt Pt Y Y Pt Pt Pt Pt Y Y Pt Pt Pt Pt Y Y Pt Pt Pt Pt Y Y Pt Pt Pt Pt Y Y Pt Pt Pt Pt Si Si Cr Cr Cr Cr Cr Cr Si Si Cr Cr Cr Cr Cr Cr Si Si Cr Cr Cr Cr Cr Cr Si Si Cr Cr Cr Cr Cr Cr Si Si Cr Cr Cr Cr Cr Cr Si Si Cr Cr Cr Cr Cr Cr Si Si Cr Cr Cr Cr Cr Cr Si Si Cr Cr Cr Cr Cr Cr Si Si Cr Cr Cr Cr Cr Cr Si Si Cr Cr Cr Cr Cr Cr Si Si Cr Cr Cr Cr Cr Cr Si Si Cr Cr Cr Cr Cr Cr", "substrate_atoms": 60, "positions_from_the_learned_potential_A": [[-5.39, 5.87, 6.74], [-2.7, 3.68, 6.75], [-1.35, 0.95, 7.08], [-4.05, 0.96, 7.08], [-2.7, 6.4, 7.69], [-5.4, 3.14, 7.68], [-2.69, 1.9, 9.46], [-5.39, 0.01, 9.46], [-4.04, 4.76, 9.37], [-1.34, 4.78, 9.36], [-5.4, 2.85, 10.64], [-2.7, 6.69, 10.64], [-5.4, 5.72, 12.01], [-2.7, 3.82, 12.01], [-1.35, 0.95, 12.01], [-4.05, 0.95, 12.01], [-2.7, 6.68, 13.36], [-5.4, 2.86, 13.36], [-2.64, 1.97, 14.76], [-5.38, 0.06, 14.64], [-3.9, 4.64, 14.64], [-1.22, 4.84, 14.65], [-5.54, 2.67, 15.93], [-2.6, 6.65, 16.02], [-5.03, 5.64, 17.02], [-2.56, 3.37, 17.87], [-1.34, 0.95, 17.34], [-4.09, 0.88, 17.33], [-2.76, 6.62, 18.79], [-5.39, 3.02, 18.48], [-10.79, 5.87, 6.74], [-8.09, 3.68, 6.75], [-6.74, 0.95, 7.08], [-9.44, 0.96, 7.08], [-8.1, 6.4, 7.69], [-0.0, 3.14, 7.68], [-8.09, 1.9, 9.46], [-10.79, 0.01, 9.46], [-9.44, 4.76, 9.37], [-6.74, 4.78, 9.36], [-0.0, 2.85, 10.64], [-8.1, 6.69, 10.64], [0.0, 5.72, 12.01], [-8.1, 3.82, 12.01], [-6.75, 0.95, 12.01], [-9.44, 0.95, 12.01], [-8.1, 6.68, 13.36], [0.0, 2.86, 13.36], [-8.14, 1.86, 14.7], [-10.78, 7.62, 14.69], [-9.34, 4.73, 14.69], [-6.64, 4.87, 14.68], [-10.77, 2.92, 16.1], [-8.18, 6.78, 16.13], [-10.72, 6.11, 17.6], [-7.98, 3.8, 17.26], [-6.75, 0.72, 17.79], [-9.44, 1.16, 17.7], [-6.78, 5.61, 18.99], [-10.34, 3.71, 18.8], [-6.5, 5.31, 31.65], [-6.48, 1.52, 31.66], [-5.12, 3.46, 30.95], [-4.27, 0.83, 30.95], [-6.5, 7.23, 30.11], [-8.29, 0.87, 30.11], [-6.02, 2.18, 29.36], [-3.38, 2.11, 29.36], [-4.69, 0.24, 28.55], [-8.3, 6.59, 28.55], [-6.95, 0.87, 27.76], [-6.04, 5.96, 27.76], [-4.7, 2.14, 26.96], [-6.5, 3.42, 26.96], [-7.85, 7.23, 26.18], [-5.15, 7.23, 26.18], [-6.5, 5.32, 25.38], [-6.5, 1.51, 25.38], [-5.15, 3.42, 24.59], [-4.24, 0.88, 24.58], [-6.51, 7.24, 23.79], [-8.29, 0.86, 23.79], [-6.04, 2.15, 22.99], [-3.35, 2.15, 23.01], [-4.71, 0.24, 22.22], [-8.29, 6.61, 22.18], [-6.94, 0.85, 21.26], [-6.02, 6.02, 21.38], [-4.66, 2.17, 20.73], [-6.54, 3.45, 20.69], [-8.37, 7.31, 19.7], [-5.1, 0.03, 19.77], [-10.1, 0.23, 31.65], [-10.08, 4.06, 31.66], [-8.71, 6.0, 30.95], [-7.87, 3.37, 30.95], [-10.1, 2.15, 30.11], [-1.09, 3.42, 30.11], [-9.62, 4.73, 29.36], [-6.97, 4.65, 29.36], [-8.29, 2.78, 28.55], [-1.1, 1.51, 28.55], [-10.55, 3.41, 27.76], [-9.64, 0.88, 27.76], [-8.3, 4.69, 26.96], [-10.09, 5.96, 26.96], [-0.65, 2.14, 26.18], [-8.75, 2.15, 26.18], [-10.09, 0.24, 25.38], [-10.09, 4.05, 25.38], [-8.74, 5.96, 24.58], [-7.84, 3.42, 24.59], [-10.1, 2.13, 23.8], [-1.1, 3.4, 23.8], [-9.65, 4.66, 23.0], [-6.95, 4.71, 23.0], [-8.29, 2.75, 22.25], [-1.1, 1.53, 22.23], [-10.55, 3.36, 21.37], [-9.64, 0.89, 21.38], [-8.4, 4.6, 20.67], [-10.11, 5.92, 20.69], [-0.55, 1.55, 19.79], [-8.55, 2.12, 19.87], [-2.9, 2.77, 31.65], [-2.89, 6.61, 31.66], [-1.52, 0.91, 30.95], [-0.68, 5.92, 30.95], [-2.9, 4.69, 30.11], [-4.69, 5.96, 30.11], [-2.42, 7.27, 29.36], [-10.57, 7.2, 29.36], [-1.1, 5.33, 28.55], [-4.7, 4.05, 28.55], [-3.35, 5.96, 27.76], [-2.45, 3.42, 27.76], [-1.1, 7.23, 26.96], [-2.9, 0.87, 26.96], [-4.25, 4.69, 26.18], [-1.55, 4.69, 26.18], [-2.9, 2.78, 25.38], [-2.9, 6.6, 25.38], [-1.55, 0.87, 24.59], [-0.65, 5.96, 24.6], [-2.91, 4.69, 23.79], [-4.7, 5.97, 23.79], [-2.45, 7.26, 23.02], [-10.54, 7.22, 23.03], [-1.11, 5.31, 22.29], [-4.69, 4.08, 22.23], [-3.37, 5.99, 21.36], [-2.41, 3.44, 21.28], [-1.07, 7.23, 20.73], [-2.91, 0.91, 20.66], [-4.37, 4.8, 19.93], [-1.47, 4.84, 19.98]], "relaxed_positions_A": [[-5.39, 5.87, 6.74], [-2.7, 3.68, 6.75], [-1.35, 0.95, 7.08], [-4.05, 0.96, 7.08], [-2.7, 6.4, 7.69], [-5.4, 3.14, 7.68], [-2.69, 1.9, 9.46], [-5.39, 0.01, 9.46], [-4.04, 4.76, 9.37], [-1.34, 4.78, 9.36], [-5.4, 2.85, 10.64], [-2.7, 6.69, 10.64], [-5.4, 5.72, 12.01], [-2.7, 3.82, 12.01], [-1.35, 0.95, 12.01], [-4.05, 0.95, 12.01], [-2.7, 6.68, 13.36], [-5.4, 2.86, 13.36], [-2.61, 1.93, 14.71], [-5.36, 0.08, 14.6], [-3.91, 4.62, 14.68], [-1.23, 4.83, 14.69], [-5.57, 2.67, 15.93], [-2.62, 6.67, 16.03], [-5.1, 5.73, 17.03], [-2.52, 3.56, 17.6], [-1.38, 0.99, 17.38], [-4.1, 0.92, 17.39], [-2.77, 6.6, 18.76], [-5.34, 3.08, 18.46], [-10.79, 5.87, 6.74], [-8.09, 3.68, 6.75], [-6.74, 0.95, 7.08], [-9.44, 0.96, 7.08], [-8.1, 6.4, 7.69], [-0.0, 3.14, 7.68], [-8.09, 1.9, 9.46], [-10.79, 0.01, 9.46], [-9.44, 4.76, 9.37], [-6.74, 4.78, 9.36], [-0.0, 2.85, 10.64], [-8.1, 6.69, 10.64], [0.0, 5.72, 12.01], [-8.1, 3.82, 12.01], [-6.75, 0.95, 12.01], [-9.44, 0.95, 12.01], [-8.1, 6.68, 13.36], [0.0, 2.86, 13.36], [-8.14, 1.85, 14.7], [-10.75, 7.58, 14.71], [-9.35, 4.76, 14.72], [-6.65, 4.86, 14.67], [-10.73, 2.87, 16.05], [-8.07, 6.8, 16.2], [-10.73, 6.12, 17.63], [-8.0, 3.76, 17.29], [-6.76, 0.79, 18.01], [-9.45, 1.13, 17.68], [-6.84, 5.6, 19.0], [-10.42, 3.63, 18.76], [-6.52, 5.26, 31.68], [-6.51, 1.46, 31.69], [-5.14, 3.4, 30.98], [-4.3, 0.78, 30.98], [-6.52, 7.18, 30.15], [-8.31, 0.82, 30.14], [-6.04, 2.13, 29.39], [-3.4, 2.05, 29.39], [-4.72, 0.19, 28.58], [-8.32, 6.54, 28.58], [-6.97, 0.81, 27.79], [-6.07, 5.91, 27.79], [-4.72, 2.09, 26.99], [-6.52, 3.36, 26.99], [-7.87, 7.18, 26.21], [-5.17, 7.18, 26.21], [-6.52, 5.27, 25.41], [-6.52, 1.46, 25.41], [-5.18, 3.36, 24.6], [-4.26, 0.83, 24.6], [-6.52, 7.19, 23.8], [-8.31, 0.8, 23.81], [-6.08, 2.08, 22.99], [-3.36, 2.12, 23.02], [-4.73, 0.2, 22.23], [-8.3, 6.54, 22.17], [-6.97, 0.79, 21.21], [-6.01, 5.96, 21.38], [-4.7, 2.12, 20.7], [-6.54, 3.43, 20.69], [-8.48, 7.26, 19.7], [-5.08, -0.11, 19.79], [-10.12, 0.17, 31.68], [-10.1, 4.01, 31.69], [-8.74, 5.95, 30.98], [-7.89, 3.32, 30.98], [-10.12, 2.09, 30.15], [-1.12, 3.36, 30.14], [-9.64, 4.67, 29.39], [-6.99, 4.6, 29.39], [-8.31, 2.73, 28.58], [-1.12, 1.45, 28.58], [-10.57, 3.36, 27.79], [-9.66, 0.82, 27.79], [-8.32, 4.64, 26.99], [-10.12, 5.91, 26.99], [-0.67, 2.09, 26.21], [-8.77, 2.09, 26.21], [-10.12, 0.18, 25.41], [-10.12, 4.0, 25.41], [-8.76, 5.9, 24.59], [-7.87, 3.37, 24.6], [-10.12, 2.08, 23.82], [-1.12, 3.34, 23.83], [-9.68, 4.6, 23.01], [-6.95, 4.67, 23.0], [-8.3, 2.71, 22.24], [-1.12, 1.48, 22.21], [-10.57, 3.29, 21.34], [-9.64, 0.86, 21.41], [-8.45, 4.53, 20.65], [-10.16, 5.87, 20.72], [-0.5, 1.44, 19.77], [-8.63, 2.04, 19.86], [-2.92, 2.72, 31.68], [-2.91, 6.55, 31.69], [-1.54, 0.86, 30.98], [-0.7, 5.87, 30.98], [-2.92, 4.64, 30.15], [-4.71, 5.91, 30.14], [-2.44, 7.22, 29.39], [-10.59, 7.14, 29.39], [-1.12, 5.28, 28.58], [-4.72, 4.0, 28.58], [-3.37, 5.9, 27.79], [-2.47, 3.37, 27.79], [-1.12, 7.18, 26.99], [-2.92, 0.82, 26.99], [-4.27, 4.63, 26.21], [-1.57, 4.64, 26.21], [-2.92, 2.73, 25.41], [-2.92, 6.54, 25.41], [-1.57, 0.81, 24.6], [-0.66, 5.91, 24.62], [-2.93, 4.64, 23.82], [-4.71, 5.92, 23.82], [-2.47, 7.19, 23.02], [-10.56, 7.17, 23.05], [-1.13, 5.23, 22.3], [-4.7, 4.02, 22.23], [-3.39, 5.95, 21.36], [-2.44, 3.38, 21.27], [-1.1, 7.16, 20.76], [-2.94, 0.85, 20.66], [-4.3, 4.7, 19.92], [-1.5, 4.82, 19.98]], "largest_force_eV_per_A": 0.06}, "notes_on_the_results": {"warnings": ["The joined cell has rearranged, moving an atom of Pt in YPt₂ by 1.7 Å, and another search could end elsewhere."]}, "run_times": ["structure search with the learned potential PET-MAD and D3 (156 atoms): 418 s on 16 vCPUs (Intel Xeon).", "r²SCAN+rVV10 relaxation of a slab in our DFT code, 7 runs (60 to 156 atoms): 50 to 949 s each on 16 vCPUs (AMD EPYC, Intel Xeon).", "r²SCAN+rVV10 single point of a slab in our DFT code, 7 runs (60 to 156 atoms): 50 to 510 s each on 16 vCPUs (AMD EPYC, Intel Xeon)."]}